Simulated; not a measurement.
{"formula": "PbAs2O6", "space_group": "P-31m", "property": "point defect", "of": {"defect": "N on O's site"}, "method": {"name": "HSE06 supercell at one k-point, with the atoms held where r²SCAN left them after a search in PBEsol, and corrected for its size", "program": "VASP 6.6.1, with our DFT code for the band gap and the permittivities, and pydefect 0.10.1 for the correction"}, "notes": ["Charges from +1 to −1 were calculated, in a supercell of 72 atoms whose images lie 9.8 Å apart. There, at one mean-value k-point, away from Γ, VASP relaxed eleven defect structures with PBEsol, and then, with r²SCAN, the best at each charge that the defect held. A relaxation stops, often at its first step in the second functional, once it is predicted to gain under 4 meV more in the first or 8 meV in the second, and that gain is counted. One that runs out of steps may have up to 50 meV left. The size correction (after Kumagai and Oba) uses a static permittivity of 15 to 26 by axis.", "Each charge's spin was chosen at a k-point that splits degenerate levels, and in PBEsol unless another came close there, so a higher one may be the true one. Only the nearest neighbours are listed, so longer bonds may be left out.", "In such a compound of Pb, HSE06's gap may be too wide as well as too narrow, and the levels' depths err with it.", "The remaining notes are on the crystal's structure and ground state.", "The gap in r²SCAN is typically 20 to 30% too narrow, by our tests.", "With spin–orbit coupling a gap in r²SCAN is usually too narrow, so it needn't be nearer the real one than the gap without."], "structure": {"cell": {"a": 4.889, "c": 5.528}, "sites": [["Pb", "1a", 0, 0, 0], ["As", "2d", "1/3", "2/3", 0.5], ["O", "6k", 0.3841, 0, 0.3127]], "relaxed_in": "r²SCAN", "starting_structure": "a calculated one from the Materials Project"}, "values": {"host_band_gap_eV": 3.86, "stable_charges": [1, 0, -1], "transition_levels": [{"charges": "+1/0", "above_valence_band_eV": 0.12, "below_conduction_band_eV": 3.74}, {"charges": "0/-1", "above_valence_band_eV": 1.15, "below_conduction_band_eV": 2.71}]}, "ground_state": {"method": "r²SCAN", "program": "our DFT code", "energy_above_hull_meV_per_atom": 0, "magnetic_order": "none"}, "notes_on_the_results": {"notes": ["VASP then ran HSE06 on three of the defect's structures and on the perfect cell, with the atoms held. Those are the states that were stable in r²SCAN or might become so, and the hybrid hasn't tested any other charge. The valence-band top is the perfect cell's highest level, moved by r²SCAN's step from its k-point to the true top, and the gap of 3.9 eV is HSE06's by our DFT code. These values leave out spin–orbit coupling, which narrows the ground state's gap by 0.17 eV.", "As the Fermi level rises through the gap, the defect's charge goes from +1 to 0, then −1. (+1/0) lies 0.12 eV above the valence-band top and 3.74 eV below the conduction-band bottom. (0/−1) lies 1.15 eV above the valence-band top and 2.71 eV below the conduction-band bottom.", "Counting from the valence-band top, the study from r²SCAN's energies, in the same gap, has (+1/0) at 0.28 eV; (0/−1) at 1.14 eV.", "At a charge of −1, it has 2 As at 1.81 Å and 1 Pb at 2.39 Å, where O had 2 As at 1.84 Å and 1 Pb at 2.55 Å. At a charge of 0, with one unpaired electron and 81% of the atoms' spin on one N, it has 2 As at 1.91 Å and 1 Pb at 2.57 Å, where O had 2 As at 1.84 Å and 1 Pb at 2.55 Å. At a charge of +1, with two unpaired electrons and 54% of the atoms' spin on one N, it has 2 As at 1.94 Å and 1 Pb at 2.51 Å, where O had 2 As at 1.84 Å and 1 Pb at 2.55 Å."], "on_the_method": {"known_error": "Only two deep acceptors' levels were checked, which were 0.06 and 0.13 eV deeper than measured."}}, "run_times": {"this_property": ["Our DFT code, r²SCAN single point (9 atoms, 81 k-points): 6 s on 4 vCPUs (Intel Xeon).", "Our DFT code, HSE06 single point with band energies (9 atoms, 4×4×4 k-mesh, bands at 1 k-point): 9 s on 16 vCPUs (Intel Xeon).", "Our DFT code, r²SCAN single point with band energies (9 atoms, 6×6×6 k-mesh, bands at 4 k-points): 6 s on 4 vCPUs (Intel Xeon).", "Our DFT code, r²SCAN DFPT Γ-point phonons, permittivity and Born charges with their ground state (9 atoms, 81 k-points, further k-points of its own for the field's response): 8 s on 16 vCPUs (AMD EPYC).", "pydefect, finite-size charge corrections, 13 runs: 2 to 4 s each on 4 vCPUs, summing to 42 s.", "Its runs, timed or not, include those on the perfect crystal, and the semilocal search for the defect's structures."]}}